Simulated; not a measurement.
{"series": "Cl, at the vacancy that O137 leaves in a stack of orthorhombic HfO₂(100) on amorphous SiO₂, and in stacks of the same bonding, by the share of Zr among Hf and Zr", "what_changes": "the share of Zr among Hf and Zr", "about": "These values are gathered from the members' own records, and the series may have further members that aren't given here. A pair of members is compared in the methods that have both. The methods disagree on it if two put it in opposite orders, each by more than any stated margin, and it's otherwise too close to tell if one is within that margin. Signs are counted likewise. A percentage is null where the mean size is within the margin. Agreement between methods doesn't show that they're right.", "quantities": [{"quantity": "the binding energy against the free atoms or radicals, in eV, with the Fermi level at mid-gap in the material that each member names", "methods_and_checks": [{"for": ["0%: a vacancy of O, with orthorhombic HfO₂"], "about": "Plane-wave PAW DFT, with waves that fade out about a cutoff of 510 eV and end at 561, the one k-point (¼, ¼, ¼) and 0.01 eV of Gaussian smearing. The meta-GGA r²SCAN and the screened hybrid HSE06 each relaxed all the atoms, at a fixed lattice. The learned potential PET-MAD proposed the forms. Each defect is in its lowest held charge, and a group such as OH is whole unless a note says otherwise. A layer's band edges are calculated apart, in the same functional on a k-mesh, and lined up by the potential at its inner atoms. They are the bulk material's, and lack a thin layer's confinement, though a monolayer's are those of the lone sheet. A crystal's have r²SCAN's shift from spin–orbit coupling, which nothing else has, and a glass's lie in the tails of its bands. Against 10 measured activation energies of H₂'s reaction with dangling bonds and of the H's loss, with zero-point terms, HSE06 was 0.35 eV off on average (16% of their size). That missed our marks, but beat predicting no change between like cases. The others' mean misses were: HISS 0.36 eV (17%), r²SCAN 0.39 eV (18%). At the Si and Ge of a channel, its barriers counted from H₂ in the gas were on average 0.33 eV too low (21%), and its energies to free an H atom 0.48 eV too high (18%). Some of the measured barriers count from H₂ dissolved in the oxide, which could move that first error by 0.1 eV (6%) either way. Those are all in Si, SiGe, SiC or SiO₂, and no other material's, passivant's or step's energy was checked. r²SCAN's anharmonic X–H stretches were on average 2.6% from 12 measured ones, some of them on free surfaces. That failed our check, as it did no better between like cases than predicting no change. Against 10 measured levels of dangling bonds at Si and SiC under SiO₂, HSE06 was 0.58 eV off on average (28% of the gap). That failed our check, as it did no better between like cases than predicting no change. On Si its +1/0 levels were on average 0.31 eV too low (28%), and its 0/−1 levels 0.13 eV too high (12%). On SiC those of a C adatom over a second-layer C, which may not be the measured centre, were 2.01 eV too high (62%). Against 46 measured levels of main-group defects in bulk crystals, placed in the middle of such stacks' channels, HSE06 gave a value for 43, and was 0.13 eV off on average (7% of the gap). That missed our marks, but beat predicting no change between like cases. Against 24 measured levels of transition metals placed likewise, HSE06 was 0.18 eV off on average (13% of the gap). That passed our check. Against 9 measured levels in insulators, which are less surely assigned, HSE06 gave a value for 7, and was 0.54 eV off on average (8% of the insulator's calculated gap), mostly too low. That missed our marks, but beat predicting no change between like cases. Against 36 measured valence offsets at insulators, HSE06 was 0.73 eV off on average (36% of their size), mostly too low. That missed our marks, but beat predicting no change between like cases. HSE06's isotropic hyperfine couplings were a median of 22% from 9 measured ones. That missed our marks, but beat predicting no change between like cases. For orthorhombic HfO₂(100) on amorphous SiO₂, the HSE06 barrier for holes from orthorhombic HfO₂ into amorphous SiO₂, as a mean over its interfaces, is 0.52 eV (52%) under the median of 2 laboratories' measurements."}, {"for": ["50%: a vacancy of O, with orthorhombic Hf₀.₅Zr₀.₅O₂"], "about": "Plane-wave PAW DFT, with waves that fade out about a cutoff of 510 eV and end at 561, the one k-point (¼, ¼, ¼) and 0.01 eV of Gaussian smearing. The meta-GGA r²SCAN and the screened hybrid HSE06 each relaxed all the atoms, at a fixed lattice. The learned potential PET-MAD proposed the forms. Each defect is in its lowest held charge, and a group such as OH is whole unless a note says otherwise. A layer's band edges are calculated apart, in the same functional on a k-mesh, and lined up by the potential at its inner atoms. They are the bulk material's, and lack a thin layer's confinement, though a monolayer's are those of the lone sheet. A crystal's have r²SCAN's shift from spin–orbit coupling, which nothing else has, and a glass's lie in the tails of its bands. Against 10 measured activation energies of H₂'s reaction with dangling bonds and of the H's loss, with zero-point terms, HSE06 was 0.35 eV off on average (16% of their size). That missed our marks, but beat predicting no change between like cases. The others' mean misses were: HISS 0.36 eV (17%), r²SCAN 0.39 eV (18%). At the Si and Ge of a channel, its barriers counted from H₂ in the gas were on average 0.33 eV too low (21%), and its energies to free an H atom 0.48 eV too high (18%). Some of the measured barriers count from H₂ dissolved in the oxide, which could move that first error by 0.1 eV (6%) either way. Those are all in Si, SiGe, SiC or SiO₂, and no other material's, passivant's or step's energy was checked. r²SCAN's anharmonic X–H stretches were on average 2.6% from 12 measured ones, some of them on free surfaces. That failed our check, as it did no better between like cases than predicting no change. Against 10 measured levels of dangling bonds at Si and SiC under SiO₂, HSE06 was 0.58 eV off on average (28% of the gap). That failed our check, as it did no better between like cases than predicting no change. On Si its +1/0 levels were on average 0.31 eV too low (28%), and its 0/−1 levels 0.13 eV too high (12%). On SiC those of a C adatom over a second-layer C, which may not be the measured centre, were 2.01 eV too high (62%). Against 46 measured levels of main-group defects in bulk crystals, placed in the middle of such stacks' channels, HSE06 gave a value for 43, and was 0.13 eV off on average (7% of the gap). That missed our marks, but beat predicting no change between like cases. Against 24 measured levels of transition metals placed likewise, HSE06 was 0.18 eV off on average (13% of the gap). That passed our check. Against 9 measured levels in insulators, which are less surely assigned, HSE06 gave a value for 7, and was 0.54 eV off on average (8% of the insulator's calculated gap), mostly too low. That missed our marks, but beat predicting no change between like cases. Against 36 measured valence offsets at insulators, HSE06 was 0.73 eV off on average (36% of their size), mostly too low. That missed our marks, but beat predicting no change between like cases. HSE06's isotropic hyperfine couplings were a median of 22% from 9 measured ones. That missed our marks, but beat predicting no change between like cases."}], "members": [{"member": "0%: a vacancy of O, with orthorhombic HfO₂", "note": "At mid-gap HSE06 has the charge +2 when bare, and +1 with the passivant. ", "HSE06": 1.82, "HISS": 1.71, "r²SCAN": 2.35}, {"member": "50%: a vacancy of O, with orthorhombic Hf₀.₅Zr₀.₅O₂", "note": "At mid-gap HSE06 has the charge +2 when bare, and +1 with the passivant. ", "HSE06": 1.5, "HISS": 1.38, "r²SCAN": 2.0}], "agreement": {"margin": 0.05, "all methods": {"on_each_member's_sign": {"agree": 2, "disagree": 0}, "on_each_pair's_order": {"agree": 1, "disagree": 0}}, "HISS against HSE06": {"on_each_member's_sign": {"agree": 2, "disagree": 0}, "on_each_pair's_order": {"agree": 1, "disagree": 0}, "mean_difference": -0.115, "mean_absolute_difference_as_percent_of_the_mean_size": 6.9, "mean_absolute_difference_in_changes_between_members_as_percent_of_their_mean_size": 3.1}, "r²SCAN against HSE06": {"on_each_member's_sign": {"agree": 2, "disagree": 0}, "on_each_pair's_order": {"agree": 1, "disagree": 0}, "mean_difference": 0.515, "mean_absolute_difference_as_percent_of_the_mean_size": 31.0, "mean_absolute_difference_in_changes_between_members_as_percent_of_their_mean_size": 9.4}}}, {"quantity": "the energy that passivation takes up, in eV, with atoms exchanged with their elements and the Fermi level at mid-gap in the material that each member names", "methods_and_checks": [{"for": ["0%: a vacancy of O, with orthorhombic HfO₂"], "about": "Plane-wave PAW DFT, with waves that fade out about a cutoff of 510 eV and end at 561, the one k-point (¼, ¼, ¼) and 0.01 eV of Gaussian smearing. The meta-GGA r²SCAN and the screened hybrid HSE06 each relaxed all the atoms, at a fixed lattice. The learned potential PET-MAD proposed the forms. Each defect is in its lowest held charge, and a group such as OH is whole unless a note says otherwise. A layer's band edges are calculated apart, in the same functional on a k-mesh, and lined up by the potential at its inner atoms. They are the bulk material's, and lack a thin layer's confinement, though a monolayer's are those of the lone sheet. A crystal's have r²SCAN's shift from spin–orbit coupling, which nothing else has, and a glass's lie in the tails of its bands. Against 10 measured activation energies of H₂'s reaction with dangling bonds and of the H's loss, with zero-point terms, HSE06 was 0.35 eV off on average (16% of their size). That missed our marks, but beat predicting no change between like cases. The others' mean misses were: HISS 0.36 eV (17%), r²SCAN 0.39 eV (18%). At the Si and Ge of a channel, its barriers counted from H₂ in the gas were on average 0.33 eV too low (21%), and its energies to free an H atom 0.48 eV too high (18%). Some of the measured barriers count from H₂ dissolved in the oxide, which could move that first error by 0.1 eV (6%) either way. Those are all in Si, SiGe, SiC or SiO₂, and no other material's, passivant's or step's energy was checked. r²SCAN's anharmonic X–H stretches were on average 2.6% from 12 measured ones, some of them on free surfaces. That failed our check, as it did no better between like cases than predicting no change. Against 10 measured levels of dangling bonds at Si and SiC under SiO₂, HSE06 was 0.58 eV off on average (28% of the gap). That failed our check, as it did no better between like cases than predicting no change. On Si its +1/0 levels were on average 0.31 eV too low (28%), and its 0/−1 levels 0.13 eV too high (12%). On SiC those of a C adatom over a second-layer C, which may not be the measured centre, were 2.01 eV too high (62%). Against 46 measured levels of main-group defects in bulk crystals, placed in the middle of such stacks' channels, HSE06 gave a value for 43, and was 0.13 eV off on average (7% of the gap). That missed our marks, but beat predicting no change between like cases. Against 24 measured levels of transition metals placed likewise, HSE06 was 0.18 eV off on average (13% of the gap). That passed our check. Against 9 measured levels in insulators, which are less surely assigned, HSE06 gave a value for 7, and was 0.54 eV off on average (8% of the insulator's calculated gap), mostly too low. That missed our marks, but beat predicting no change between like cases. Against 36 measured valence offsets at insulators, HSE06 was 0.73 eV off on average (36% of their size), mostly too low. That missed our marks, but beat predicting no change between like cases. HSE06's isotropic hyperfine couplings were a median of 22% from 9 measured ones. That missed our marks, but beat predicting no change between like cases. For orthorhombic HfO₂(100) on amorphous SiO₂, the HSE06 barrier for holes from orthorhombic HfO₂ into amorphous SiO₂, as a mean over its interfaces, is 0.52 eV (52%) under the median of 2 laboratories' measurements."}, {"for": ["50%: a vacancy of O, with orthorhombic Hf₀.₅Zr₀.₅O₂"], "about": "Plane-wave PAW DFT, with waves that fade out about a cutoff of 510 eV and end at 561, the one k-point (¼, ¼, ¼) and 0.01 eV of Gaussian smearing. The meta-GGA r²SCAN and the screened hybrid HSE06 each relaxed all the atoms, at a fixed lattice. The learned potential PET-MAD proposed the forms. Each defect is in its lowest held charge, and a group such as OH is whole unless a note says otherwise. A layer's band edges are calculated apart, in the same functional on a k-mesh, and lined up by the potential at its inner atoms. They are the bulk material's, and lack a thin layer's confinement, though a monolayer's are those of the lone sheet. A crystal's have r²SCAN's shift from spin–orbit coupling, which nothing else has, and a glass's lie in the tails of its bands. Against 10 measured activation energies of H₂'s reaction with dangling bonds and of the H's loss, with zero-point terms, HSE06 was 0.35 eV off on average (16% of their size). That missed our marks, but beat predicting no change between like cases. The others' mean misses were: HISS 0.36 eV (17%), r²SCAN 0.39 eV (18%). At the Si and Ge of a channel, its barriers counted from H₂ in the gas were on average 0.33 eV too low (21%), and its energies to free an H atom 0.48 eV too high (18%). Some of the measured barriers count from H₂ dissolved in the oxide, which could move that first error by 0.1 eV (6%) either way. Those are all in Si, SiGe, SiC or SiO₂, and no other material's, passivant's or step's energy was checked. r²SCAN's anharmonic X–H stretches were on average 2.6% from 12 measured ones, some of them on free surfaces. That failed our check, as it did no better between like cases than predicting no change. Against 10 measured levels of dangling bonds at Si and SiC under SiO₂, HSE06 was 0.58 eV off on average (28% of the gap). That failed our check, as it did no better between like cases than predicting no change. On Si its +1/0 levels were on average 0.31 eV too low (28%), and its 0/−1 levels 0.13 eV too high (12%). On SiC those of a C adatom over a second-layer C, which may not be the measured centre, were 2.01 eV too high (62%). Against 46 measured levels of main-group defects in bulk crystals, placed in the middle of such stacks' channels, HSE06 gave a value for 43, and was 0.13 eV off on average (7% of the gap). That missed our marks, but beat predicting no change between like cases. Against 24 measured levels of transition metals placed likewise, HSE06 was 0.18 eV off on average (13% of the gap). That passed our check. Against 9 measured levels in insulators, which are less surely assigned, HSE06 gave a value for 7, and was 0.54 eV off on average (8% of the insulator's calculated gap), mostly too low. That missed our marks, but beat predicting no change between like cases. Against 36 measured valence offsets at insulators, HSE06 was 0.73 eV off on average (36% of their size), mostly too low. That missed our marks, but beat predicting no change between like cases. HSE06's isotropic hyperfine couplings were a median of 22% from 9 measured ones. That missed our marks, but beat predicting no change between like cases."}], "members": [{"member": "0%: a vacancy of O, with orthorhombic HfO₂", "note": "At mid-gap HSE06 has the charge +2 when bare, and +1 with the passivant. ", "HSE06": -0.52, "HISS": -0.5, "r²SCAN": -1.05}, {"member": "50%: a vacancy of O, with orthorhombic Hf₀.₅Zr₀.₅O₂", "note": "At mid-gap HSE06 has the charge +2 when bare, and +1 with the passivant. ", "HSE06": -0.19, "HISS": -0.17, "r²SCAN": -0.71}], "agreement": {"margin": 0.05, "all methods": {"on_each_member's_sign": {"agree": 2, "disagree": 0}, "on_each_pair's_order": {"agree": 1, "disagree": 0}}, "HISS against HSE06": {"on_each_member's_sign": {"agree": 2, "disagree": 0}, "on_each_pair's_order": {"agree": 1, "disagree": 0}, "mean_difference": 0.02, "mean_absolute_difference_as_percent_of_the_mean_size": 5.6, "mean_absolute_difference_in_changes_between_members_as_percent_of_their_mean_size": 0.0}, "r²SCAN against HSE06": {"on_each_member's_sign": {"agree": 2, "disagree": 0}, "on_each_pair's_order": {"agree": 1, "disagree": 0}, "mean_difference": -0.525, "mean_absolute_difference_as_percent_of_the_mean_size": 147.9, "mean_absolute_difference_in_changes_between_members_as_percent_of_their_mean_size": 3.0}}}, {"quantity": "the level +1/0 with the passivant, in eV over the valence edge of the material that each member names", "methods_and_checks": [{"for": ["0%: a vacancy of O, with orthorhombic HfO₂"], "about": "Plane-wave PAW DFT, with waves that fade out about a cutoff of 510 eV and end at 561, the one k-point (¼, ¼, ¼) and 0.01 eV of Gaussian smearing. The meta-GGA r²SCAN and the screened hybrid HSE06 each relaxed all the atoms, at a fixed lattice. The learned potential PET-MAD proposed the forms. Each defect is in its lowest held charge, and a group such as OH is whole unless a note says otherwise. A layer's band edges are calculated apart, in the same functional on a k-mesh, and lined up by the potential at its inner atoms. They are the bulk material's, and lack a thin layer's confinement, though a monolayer's are those of the lone sheet. A crystal's have r²SCAN's shift from spin–orbit coupling, which nothing else has, and a glass's lie in the tails of its bands. Against 10 measured activation energies of H₂'s reaction with dangling bonds and of the H's loss, with zero-point terms, HSE06 was 0.35 eV off on average (16% of their size). That missed our marks, but beat predicting no change between like cases. The others' mean misses were: HISS 0.36 eV (17%), r²SCAN 0.39 eV (18%). At the Si and Ge of a channel, its barriers counted from H₂ in the gas were on average 0.33 eV too low (21%), and its energies to free an H atom 0.48 eV too high (18%). Some of the measured barriers count from H₂ dissolved in the oxide, which could move that first error by 0.1 eV (6%) either way. Those are all in Si, SiGe, SiC or SiO₂, and no other material's, passivant's or step's energy was checked. r²SCAN's anharmonic X–H stretches were on average 2.6% from 12 measured ones, some of them on free surfaces. That failed our check, as it did no better between like cases than predicting no change. Against 10 measured levels of dangling bonds at Si and SiC under SiO₂, HSE06 was 0.58 eV off on average (28% of the gap). That failed our check, as it did no better between like cases than predicting no change. On Si its +1/0 levels were on average 0.31 eV too low (28%), and its 0/−1 levels 0.13 eV too high (12%). On SiC those of a C adatom over a second-layer C, which may not be the measured centre, were 2.01 eV too high (62%). Against 46 measured levels of main-group defects in bulk crystals, placed in the middle of such stacks' channels, HSE06 gave a value for 43, and was 0.13 eV off on average (7% of the gap). That missed our marks, but beat predicting no change between like cases. Against 24 measured levels of transition metals placed likewise, HSE06 was 0.18 eV off on average (13% of the gap). That passed our check. Against 9 measured levels in insulators, which are less surely assigned, HSE06 gave a value for 7, and was 0.54 eV off on average (8% of the insulator's calculated gap), mostly too low. That missed our marks, but beat predicting no change between like cases. Against 36 measured valence offsets at insulators, HSE06 was 0.73 eV off on average (36% of their size), mostly too low. That missed our marks, but beat predicting no change between like cases. HSE06's isotropic hyperfine couplings were a median of 22% from 9 measured ones. That missed our marks, but beat predicting no change between like cases. For orthorhombic HfO₂(100) on amorphous SiO₂, the HSE06 barrier for holes from orthorhombic HfO₂ into amorphous SiO₂, as a mean over its interfaces, is 0.52 eV (52%) under the median of 2 laboratories' measurements."}, {"for": ["50%: a vacancy of O, with orthorhombic Hf₀.₅Zr₀.₅O₂"], "about": "Plane-wave PAW DFT, with waves that fade out about a cutoff of 510 eV and end at 561, the one k-point (¼, ¼, ¼) and 0.01 eV of Gaussian smearing. The meta-GGA r²SCAN and the screened hybrid HSE06 each relaxed all the atoms, at a fixed lattice. The learned potential PET-MAD proposed the forms. Each defect is in its lowest held charge, and a group such as OH is whole unless a note says otherwise. A layer's band edges are calculated apart, in the same functional on a k-mesh, and lined up by the potential at its inner atoms. They are the bulk material's, and lack a thin layer's confinement, though a monolayer's are those of the lone sheet. A crystal's have r²SCAN's shift from spin–orbit coupling, which nothing else has, and a glass's lie in the tails of its bands. Against 10 measured activation energies of H₂'s reaction with dangling bonds and of the H's loss, with zero-point terms, HSE06 was 0.35 eV off on average (16% of their size). That missed our marks, but beat predicting no change between like cases. The others' mean misses were: HISS 0.36 eV (17%), r²SCAN 0.39 eV (18%). At the Si and Ge of a channel, its barriers counted from H₂ in the gas were on average 0.33 eV too low (21%), and its energies to free an H atom 0.48 eV too high (18%). Some of the measured barriers count from H₂ dissolved in the oxide, which could move that first error by 0.1 eV (6%) either way. Those are all in Si, SiGe, SiC or SiO₂, and no other material's, passivant's or step's energy was checked. r²SCAN's anharmonic X–H stretches were on average 2.6% from 12 measured ones, some of them on free surfaces. That failed our check, as it did no better between like cases than predicting no change. Against 10 measured levels of dangling bonds at Si and SiC under SiO₂, HSE06 was 0.58 eV off on average (28% of the gap). That failed our check, as it did no better between like cases than predicting no change. On Si its +1/0 levels were on average 0.31 eV too low (28%), and its 0/−1 levels 0.13 eV too high (12%). On SiC those of a C adatom over a second-layer C, which may not be the measured centre, were 2.01 eV too high (62%). Against 46 measured levels of main-group defects in bulk crystals, placed in the middle of such stacks' channels, HSE06 gave a value for 43, and was 0.13 eV off on average (7% of the gap). That missed our marks, but beat predicting no change between like cases. Against 24 measured levels of transition metals placed likewise, HSE06 was 0.18 eV off on average (13% of the gap). That passed our check. Against 9 measured levels in insulators, which are less surely assigned, HSE06 gave a value for 7, and was 0.54 eV off on average (8% of the insulator's calculated gap), mostly too low. That missed our marks, but beat predicting no change between like cases. Against 36 measured valence offsets at insulators, HSE06 was 0.73 eV off on average (36% of their size), mostly too low. That missed our marks, but beat predicting no change between like cases. HSE06's isotropic hyperfine couplings were a median of 22% from 9 measured ones. That missed our marks, but beat predicting no change between like cases."}], "members": [{"member": "0%: a vacancy of O, with orthorhombic HfO₂", "note": "In HSE06 these two charges are never the lowest together. ", "HSE06": 5.59, "HISS": 6.37, "TASK": 5.29, "r²SCAN": 4.74}, {"member": "50%: a vacancy of O, with orthorhombic Hf₀.₅Zr₀.₅O₂", "HSE06": 5.21, "HISS": 5.93, "TASK": 4.92, "r²SCAN": 4.38}], "agreement": {"margin": 0.05, "HISS against HSE06": {"on_each_member's_sign": {"agree": 2, "disagree": 0}, "on_each_pair's_order": {"agree": 1, "disagree": 0}, "mean_difference": 0.75, "mean_absolute_difference_as_percent_of_the_mean_size": 13.9, "mean_absolute_difference_in_changes_between_members_as_percent_of_their_mean_size": 15.8}, "TASK against HSE06": {"on_each_member's_sign": {"agree": 2, "disagree": 0}, "on_each_pair's_order": {"agree": 1, "disagree": 0}, "mean_difference": -0.295, "mean_absolute_difference_as_percent_of_the_mean_size": 5.5, "mean_absolute_difference_in_changes_between_members_as_percent_of_their_mean_size": 2.6}, "r²SCAN against HSE06": {"on_each_member's_sign": {"agree": 2, "disagree": 0}, "on_each_pair's_order": {"agree": 1, "disagree": 0}, "mean_difference": -0.84, "mean_absolute_difference_as_percent_of_the_mean_size": 15.6, "mean_absolute_difference_in_changes_between_members_as_percent_of_their_mean_size": 5.3}}}, {"quantity": "the level 0/−1 with the passivant, in eV over the valence edge of the material that each member names", "methods_and_checks": [{"for": ["0%: a vacancy of O, with orthorhombic HfO₂"], "about": "Plane-wave PAW DFT, with waves that fade out about a cutoff of 510 eV and end at 561, the one k-point (¼, ¼, ¼) and 0.01 eV of Gaussian smearing. The meta-GGA r²SCAN and the screened hybrid HSE06 each relaxed all the atoms, at a fixed lattice. The learned potential PET-MAD proposed the forms. Each defect is in its lowest held charge, and a group such as OH is whole unless a note says otherwise. A layer's band edges are calculated apart, in the same functional on a k-mesh, and lined up by the potential at its inner atoms. They are the bulk material's, and lack a thin layer's confinement, though a monolayer's are those of the lone sheet. A crystal's have r²SCAN's shift from spin–orbit coupling, which nothing else has, and a glass's lie in the tails of its bands. Against 10 measured activation energies of H₂'s reaction with dangling bonds and of the H's loss, with zero-point terms, HSE06 was 0.35 eV off on average (16% of their size). That missed our marks, but beat predicting no change between like cases. The others' mean misses were: HISS 0.36 eV (17%), r²SCAN 0.39 eV (18%). At the Si and Ge of a channel, its barriers counted from H₂ in the gas were on average 0.33 eV too low (21%), and its energies to free an H atom 0.48 eV too high (18%). Some of the measured barriers count from H₂ dissolved in the oxide, which could move that first error by 0.1 eV (6%) either way. Those are all in Si, SiGe, SiC or SiO₂, and no other material's, passivant's or step's energy was checked. r²SCAN's anharmonic X–H stretches were on average 2.6% from 12 measured ones, some of them on free surfaces. That failed our check, as it did no better between like cases than predicting no change. Against 10 measured levels of dangling bonds at Si and SiC under SiO₂, HSE06 was 0.58 eV off on average (28% of the gap). That failed our check, as it did no better between like cases than predicting no change. On Si its +1/0 levels were on average 0.31 eV too low (28%), and its 0/−1 levels 0.13 eV too high (12%). On SiC those of a C adatom over a second-layer C, which may not be the measured centre, were 2.01 eV too high (62%). Against 46 measured levels of main-group defects in bulk crystals, placed in the middle of such stacks' channels, HSE06 gave a value for 43, and was 0.13 eV off on average (7% of the gap). That missed our marks, but beat predicting no change between like cases. Against 24 measured levels of transition metals placed likewise, HSE06 was 0.18 eV off on average (13% of the gap). That passed our check. Against 9 measured levels in insulators, which are less surely assigned, HSE06 gave a value for 7, and was 0.54 eV off on average (8% of the insulator's calculated gap), mostly too low. That missed our marks, but beat predicting no change between like cases. Against 36 measured valence offsets at insulators, HSE06 was 0.73 eV off on average (36% of their size), mostly too low. That missed our marks, but beat predicting no change between like cases. HSE06's isotropic hyperfine couplings were a median of 22% from 9 measured ones. That missed our marks, but beat predicting no change between like cases. For orthorhombic HfO₂(100) on amorphous SiO₂, the HSE06 barrier for holes from orthorhombic HfO₂ into amorphous SiO₂, as a mean over its interfaces, is 0.52 eV (52%) under the median of 2 laboratories' measurements."}, {"for": ["50%: a vacancy of O, with orthorhombic Hf₀.₅Zr₀.₅O₂"], "about": "Plane-wave PAW DFT, with waves that fade out about a cutoff of 510 eV and end at 561, the one k-point (¼, ¼, ¼) and 0.01 eV of Gaussian smearing. The meta-GGA r²SCAN and the screened hybrid HSE06 each relaxed all the atoms, at a fixed lattice. The learned potential PET-MAD proposed the forms. Each defect is in its lowest held charge, and a group such as OH is whole unless a note says otherwise. A layer's band edges are calculated apart, in the same functional on a k-mesh, and lined up by the potential at its inner atoms. They are the bulk material's, and lack a thin layer's confinement, though a monolayer's are those of the lone sheet. A crystal's have r²SCAN's shift from spin–orbit coupling, which nothing else has, and a glass's lie in the tails of its bands. Against 10 measured activation energies of H₂'s reaction with dangling bonds and of the H's loss, with zero-point terms, HSE06 was 0.35 eV off on average (16% of their size). That missed our marks, but beat predicting no change between like cases. The others' mean misses were: HISS 0.36 eV (17%), r²SCAN 0.39 eV (18%). At the Si and Ge of a channel, its barriers counted from H₂ in the gas were on average 0.33 eV too low (21%), and its energies to free an H atom 0.48 eV too high (18%). Some of the measured barriers count from H₂ dissolved in the oxide, which could move that first error by 0.1 eV (6%) either way. Those are all in Si, SiGe, SiC or SiO₂, and no other material's, passivant's or step's energy was checked. r²SCAN's anharmonic X–H stretches were on average 2.6% from 12 measured ones, some of them on free surfaces. That failed our check, as it did no better between like cases than predicting no change. Against 10 measured levels of dangling bonds at Si and SiC under SiO₂, HSE06 was 0.58 eV off on average (28% of the gap). That failed our check, as it did no better between like cases than predicting no change. On Si its +1/0 levels were on average 0.31 eV too low (28%), and its 0/−1 levels 0.13 eV too high (12%). On SiC those of a C adatom over a second-layer C, which may not be the measured centre, were 2.01 eV too high (62%). Against 46 measured levels of main-group defects in bulk crystals, placed in the middle of such stacks' channels, HSE06 gave a value for 43, and was 0.13 eV off on average (7% of the gap). That missed our marks, but beat predicting no change between like cases. Against 24 measured levels of transition metals placed likewise, HSE06 was 0.18 eV off on average (13% of the gap). That passed our check. Against 9 measured levels in insulators, which are less surely assigned, HSE06 gave a value for 7, and was 0.54 eV off on average (8% of the insulator's calculated gap), mostly too low. That missed our marks, but beat predicting no change between like cases. Against 36 measured valence offsets at insulators, HSE06 was 0.73 eV off on average (36% of their size), mostly too low. That missed our marks, but beat predicting no change between like cases. HSE06's isotropic hyperfine couplings were a median of 22% from 9 measured ones. That missed our marks, but beat predicting no change between like cases."}], "members": [{"member": "0%: a vacancy of O, with orthorhombic HfO₂", "note": "In HSE06 these two charges are never the lowest together. ", "HSE06": 5.42, "HISS": 6.19, "TASK": 4.94, "r²SCAN": 4.65}, {"member": "50%: a vacancy of O, with orthorhombic Hf₀.₅Zr₀.₅O₂", "HSE06": 5.42, "HISS": 6.29, "TASK": 4.99}], "agreement": {"margin": 0.05, "HISS against HSE06": {"on_each_member's_sign": {"agree": 2, "disagree": 0}, "on_each_pair's_order": {"agree": 0, "disagree": 0, "too_close_to_tell": 1}, "mean_difference": 0.82, "mean_absolute_difference_as_percent_of_the_mean_size": 15.1, "mean_absolute_difference_in_changes_between_members_as_percent_of_their_mean_size": null}, "TASK against HSE06": {"on_each_member's_sign": {"agree": 2, "disagree": 0}, "on_each_pair's_order": {"agree": 0, "disagree": 0, "too_close_to_tell": 1}, "mean_difference": -0.455, "mean_absolute_difference_as_percent_of_the_mean_size": 8.4, "mean_absolute_difference_in_changes_between_members_as_percent_of_their_mean_size": null}}}]}